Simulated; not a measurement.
{"formula": "AuSn4", "space_group": "Ccce", "property": "plasma frequency and Fermi velocity", "method": {"name": "r²SCAN", "program": "The DFT code and BoltzTraP2 26.3.1", "known_error": "In our tests on 28 metals, its plasma frequencies missed the measured ones by 13% in the median and were mostly too high, most of all in the magnets Fe and FeSn, at 1.7 and 2.6 times the measured."}, "notes": ["BoltzTraP2 interpolated the bands from 959 irreducible k-points. The sums over the Fermi surface are at 300 K, without spin–orbit coupling. The plasma frequency is Drude's, unscreened. All electrons are taken to have one mean free path λ, which isn't calculated. Correlations that make electrons heavier are left out.", "The remaining notes are on the crystal's structure and ground state.", "r²SCAN puts grey tin, the reference for Sn, about 0.1 eV per atom too far below white tin, the metal (against the real difference in Mehl et al., arXiv:2010.07168). So a metal's formation energy can be about 0.1 eV too high for each Sn atom, as our fit to measured intermetallics also finds, with a wide scatter. That changes its energy above the hull only where elemental Sn is a competing phase."], "values": {"plasma_frequency_eV": 5.35, "rms_fermi_velocity_1e5_m_per_s": 7.95, "resistivity_times_mean_free_path_1e-16_ohm_m2": 15.0, "lowest_plasma_frequency_eV": 5.22, "highest_plasma_frequency_eV": 5.55, "resistivity_times_mean_free_path_along_best_axis_1e-16_ohm_m2": 13.5, "resistivity_times_mean_free_path_along_worst_axis_1e-16_ohm_m2": 16.1}, "structure": {"origin_choice": 2, "cell": {"a": 6.574, "b": 11.858, "c": 6.539}, "sites": [["Au", "4a", 0, 0.25, 0.25], ["Sn", "16i", 0.1649, 0.1194, 0.5852]], "relaxed_in": "r²SCAN", "starting_structure": "a calculated one from the Materials Project"}, "ground_state": {"method": "r²SCAN", "program": "dft", "energy_above_hull_meV_per_atom": 80, "magnetic_order": "none"}, "notes_on_the_results": {"notes": ["The plasma frequency is 5.55 eV along a, 5.28 along c and 5.22 along b, with a root mean square of 5.35.", "The resistivity times λ is 13.5 × 10⁻¹⁶ Ω m² along a, 15.8 along b and 16.1 along c, with a harmonic mean of 15.0."]}, "run_times": {"this_property": ["r²SCAN single point with band energies, 7 runs (10 atoms, 180 k-points): from 8 s (bands at 60 k-points) to 62 s (bands at 959 k-points) on 16 vCPUs (AMD EPYC), summing to 2.8 min.", "BoltzTraP2, band interpolation and Boltzmann transport, 4 runs (10 atoms): from 9 s (6 bands, 60 irreducible k-points) to 16 s (7 bands, 959 irreducible k-points) on 4 vCPUs (AMD EPYC), summing to 46 s.", "Together these used 48 vCPU-minutes."]}}